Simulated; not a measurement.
{"film": "amorphous In–Zn oxide (In:Zn = 5:1)", "defect": "an oxygen vacancy", "method": "Plane-wave PAW DFT in VASP 6.6.1, with the potentials In_d, Ga_d_GW, Zn, O and H, at 450 eV, in a periodic amorphous cell of about 72 metal atoms, made self-consistent at the one k-point (¼, ¼, ¼). Each run begins with a rough one in PBEsol, which in a charged cell gives a BRMIX warning, as it starts from neutral atoms. Every run is a single point at a structure that r²SCAN relaxed in our DFT code, in a cell that a learned potential had quenched. A defect's structure is a minimum from a search about one site. It needn't be the lowest there, nor its charge the stable one. The cell has one defect for about 100 O, and a uniform background cancels any charge. Its O are matched to the perfect film's by the least movement, which also names any vacant site, and a distance from the defect is from the nearest of that site and its H. The O K edge is the absorption of X-rays by one O's 1s electron, in the dipole approximation, as the mean of three polarisations. The cell is made self-consistent, without spin, with a whole 1s electron or half of one taken from that O and from the cell, in the meta-GGA r²SCAN or LAK. With that density held, the empty levels are found at four special k-points. A line's energy is its level, plus the cost in total energy of the whole hole in the same functional, plus one constant for each method, which puts crystalline ZnO's highest peak at 537.6 eV, the median of seven published spectra, which span 1.1 eV. Lines are Gaussians, 1 eV wide at half height, and there are no vibrations or excitations of a second electron. Everything is for 528 to 548 eV. The edge is where the cross-section first reaches 0.25 Mb, the mean energy is weighted by it, and a peak is a maximum that stands out by 3% of the highest. An initial-state shift is the depth of r²SCAN's 1s level with no hole, less the mean in the perfect cell. For that, the levels of the half of the atoms that lie furthest from the defect are aligned with the perfect cell's. The O is the hydroxyl's, or at a vacancy the one within 4 Å whose level the vacancy changes most, up or down. It's compared with the O at the same site of the perfect film. A film's spectrum would be the mean over all its O. The initial-state shifts aren't corrected for the charged defect's periodic images or background. In, Ga and Zn count as bonded to O within 2.65, 2.35 and 2.5 Å, and to H within 2.45, 2.2 and 2.25, and H to O within 1.3.", "film's_making": "The film is modelled by 7 cubic, periodic and stoichiometric cells of 174 atoms, with no surface and no hydrogen of their own. A learned potential cooled each from a melt, at 30 K/ps from 1,900 to 700 K, at no pressure. Most compositions were cooled more slowly, but those like this one then tend to crystallise. 1 more of this film's cells was dropped for beginning to crystallise. r²SCAN relaxed the cells to zero pressure, though a cube keeps a shear stress of about 1 GPa, and aged them: it put a vacancy (neutral, and +2) or a proton at each O, or a hydride beside each metal atom, relaxed, undid that and relaxed again, and kept any form that was over 0.04 eV lower with no O–O or metal–metal bond. A wider search can still find lower ones. A sputtered or ALD film isn't made so, and its structure may differ.", "known_errors": "At three sites in r²SCAN with a whole hole, a 3×3×3 mesh in place of the four k-points changed the cross-section by 1% on average, and moved the edge and peaks by at most 0.1 eV, though a faint peak can come or go. No larger cell was tried, and no second code has repeated a spectrum.", "lab_check": "Six measured peaks of crystalline β-Ga₂O₃, In₂O₃ and Mg(OH)₂ were compared with our nearest ones. On the scale that we had fixed beforehand, from the highest peaks of ZnO and MgO, r²SCAN's with a whole hole were 1.0 eV off on average, or 30% of the peaks' spacing, which misses our bar of 15%. That matched different peaks of MgO, so after seeing the spectra we set the scale here on ZnO alone. On it the miss is 0.5 eV (15%) with a whole hole in either functional, which is no fresh test. Half a hole does as well on the oxides, but gives no separate first peak in the hydroxide. The heights weren't checked, and we found no measured spectrum of a film like these or of a defect.", "series": "O K edges: oxygen vacancies in amorphous In–Zn oxide (In:Zn = 5:1)", "cell": {"name": "cell 6, site 101", "atoms_with_no_defect": "In60 Zn12 O102", "side_Å": 13.24, "film's_density_g/cm³": 6.63}, "charge": "+2", "metals_about_the_vacant_site_in_the_perfect_film": "In3", "atoms_within_4_Å_of_the_defect_or_described_below,_by_their_numbers_in_this_cell,_xyz_in_Å": "the vacant site: 0.00 0.00 0.00; In 48: -0.82 0.07 2.14; O 111: 1.07 -0.25 -2.03; In 50: -2.26 0.04 -0.76; In 37: 1.35 -1.84 -0.79; O 88: -1.67 1.62 0.69; O 94: 0.56 -1.51 2.17; O 77: -2.35 -0.99 1.03; O 127: -1.56 1.47 -2.18; O 78: -1.70 -1.30 -2.22; O 112: -0.10 -3.11 -0.21; In 53: -0.79 2.99 -0.82; O 136: 0.27 1.65 2.81; O 114: 1.40 2.86 -1.08; O 142: 3.19 -1.44 0.11; In 10: -0.53 -0.15 -3.47; In 43: 2.08 1.51 -2.66; In 17: -0.35 -3.47 1.85", "O": "atom 88", "is": "the most changed O within 4 Å", "neighbours_(and_how_many_O_each_metal_has)": "In at 2.22 Å (6 O), In at 2.22 Å (5 O), In at 2.25 Å (6 O), In at 2.29 Å (5 O)", "from_the_defect_Å": 2.43, "in_the_perfect_film": "In at 2.10 Å (6 O), In at 2.19 Å (6 O), In at 2.29 Å (6 O), In at 2.39 Å (6 O)", "moved_from_there_Å": 0.23, "initial-state_shift_in_r²SCAN_eV": 0.53, "of_which_the_change_from_the_perfect_film_eV": 0.6, "absorption_in_the_perfect_film": {"cross-section_in_Mb_at_every_0.5_eV_from_528_eV": {"r²SCAN, whole hole": "0.00 0.00 0.00 0.00 0.02 0.07 0.20 0.46 0.86 1.08 0.97 0.78 0.61 0.46 0.44 0.50 0.53 0.51 0.54 0.65 0.75 0.79 0.70 0.61 0.60 0.63 0.59 0.49 0.42 0.35 0.30 0.33 0.36 0.35 0.30 0.28 0.29 0.30 0.31 0.35 0.38", "r²SCAN, half a hole": "0.00 0.00 0.00 0.02 0.06 0.13 0.24 0.43 0.79 1.20 1.33 1.04 0.66 0.51 0.53 0.59 0.56 0.54 0.63 0.75 0.88 0.91 0.86 0.81 0.80 0.80 0.70 0.60 0.48 0.39 0.40 0.44 0.43 0.38 0.35 0.33 0.32 0.33 0.37 0.40 0.40", "LAK, whole hole": "0.00 0.00 0.00 0.00 0.02 0.08 0.22 0.52 0.89 1.01 0.88 0.72 0.58 0.46 0.45 0.50 0.52 0.49 0.53 0.64 0.73 0.75 0.66 0.57 0.56 0.59 0.58 0.50 0.43 0.36 0.31 0.33 0.36 0.34 0.30 0.28 0.28 0.29 0.30 0.34 0.37"}, "peaks_in_eV_(and_Mb)": {"r²SCAN, whole hole": "532.5 (1.08), 538.4 (0.79), 544.1 (0.36)", "r²SCAN, half a hole": "532.9 (1.34), 535.6 (0.59), 538.3 (0.92), 543.7 (0.44)", "LAK, whole hole": "532.4 (1.02), 535.9 (0.52), 538.3 (0.76), 540.7 (0.59), 544.1 (0.36)"}, "edge_eV": {"r²SCAN, whole hole": 531.13, "r²SCAN, half a hole": 531.03, "LAK, whole hole": 531.06}, "mean_energy_eV": {"r²SCAN, whole hole": 538.15, "r²SCAN, half a hole": 538.18, "LAK, whole hole": 538.14}}, "absorption_with_the_defect": {"cross-section_in_Mb_at_every_0.5_eV_from_528_eV": {"r²SCAN, whole hole": "0.00 0.00 0.00 0.00 0.00 0.03 0.13 0.41 0.91 1.27 1.19 0.98 0.79 0.54 0.36 0.36 0.46 0.51 0.50 0.51 0.55 0.60 0.60 0.56 0.59 0.65 0.63 0.54 0.46 0.42 0.38 0.34 0.32 0.36 0.38 0.37 0.36 0.36 0.37 0.37 0.39", "r²SCAN, half a hole": "0.00 0.00 0.00 0.01 0.03 0.09 0.22 0.44 0.84 1.31 1.50 1.34 0.97 0.59 0.44 0.49 0.58 0.58 0.57 0.62 0.67 0.68 0.65 0.68 0.77 0.82 0.75 0.64 0.57 0.50 0.43 0.39 0.40 0.43 0.43 0.41 0.41 0.42 0.42 0.43 0.43", "LAK, whole hole": "0.00 0.00 0.00 0.00 0.01 0.04 0.16 0.50 0.99 1.22 1.09 0.90 0.74 0.52 0.35 0.35 0.44 0.49 0.48 0.48 0.53 0.57 0.55 0.52 0.56 0.62 0.61 0.54 0.47 0.44 0.40 0.35 0.33 0.36 0.37 0.35 0.35 0.35 0.35 0.36 0.38"}, "peaks_in_eV_(and_Mb)": {"r²SCAN, whole hole": "532.6 (1.28), 538.7 (0.61), 540.6 (0.65)", "r²SCAN, half a hole": "533.0 (1.50), 540.4 (0.82)", "LAK, whole hole": "532.5 (1.22), 538.6 (0.57), 540.7 (0.62)"}, "edge_eV": {"r²SCAN, whole hole": 531.26, "r²SCAN, half a hole": 531.08, "LAK, whole hole": 531.17}, "mean_energy_eV": {"r²SCAN, whole hole": 538.23, "r²SCAN, half a hole": 538.22, "LAK, whole hole": 538.2}}, "change_from_the_perfect_film_eV": {"edge": {"r²SCAN, whole hole": 0.13, "r²SCAN, half a hole": 0.06, "LAK, whole hole": 0.11}, "mean energy": {"r²SCAN, whole hole": 0.08, "r²SCAN, half a hole": 0.04, "LAK, whole hole": 0.06}}, "run_times": ["r²SCAN ground state, with core levels and field gradients, in VASP, 2 runs (173 to 174 atoms): 580 to 717 s each on 16 vCPUs (AMD EPYC).", "r²SCAN single point with a core hole, and its absorption at that density, in VASP, 2 runs (173 to 174 atoms): 2,048 to 2,757 s each on 16 vCPUs (AMD EPYC, Intel Xeon).", "r²SCAN single point with half a core hole, and its absorption at that density, in VASP, 2 runs (173 to 174 atoms): 1,967 to 2,302 s each on 16 vCPUs (AMD EPYC, Intel Xeon).", "LAK single point with a core hole, and its absorption at that density, in VASP, 2 runs (173 to 174 atoms): 2,031 to 3,373 s each on 16 vCPUs (AMD EPYC, Intel Xeon).", "LAK ground state, with core levels and field gradients, in VASP, 2 runs (173 to 174 atoms): 874 to 1,986 s each on 16 vCPUs (Intel Xeon)."]}